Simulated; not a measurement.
{"subject": "Segregation of Zn in place of Ti to the (113) twin boundary of TiSi2 (C54)", "series": ["Guests in place of Ti at the (113) twin boundary of TiSi2 (C54), in which the guest changes", "Zn in place of Ti at the grain boundaries of TiSi2 (C54), in which the boundary changes"], "method": "Plane-wave PAW r²SCAN, at a cutoff of 360 eV, with no spin–orbit coupling, zero-point energy or entropy. The periodic cell has 144 sites and one guest for every 0.72 nm² of the boundary, 8.3 Å from its images. Its size is fixed, and its second boundary, whose atoms are held, is 14.3 Å away. The learned potential PET-MAD proposed forms at the boundary from 43 starts. r²SCAN relaxed 6 of those forms, mostly the likeliest to be lowest. The perfect crystal, in a cell of 96 sites, was searched likewise. Throughout, the perfect crystal included, the guest replaces one Ti atom. It may prefer another sort of site, which isn't compared here. A guest beside a vacancy wasn't tried, and a large one may lie lower there. Relaxations ran to 0.015 eV/Å, looser than the program's default, on 5 k-points with a Gaussian smearing of 0.25 eV. Each energy is a single point on 28 k-points, at a smearing of 0.15 eV, with a search for lower electronic states, extrapolated to no smearing. In those the program solves a few k-points and interpolates to the rest, which isn't its default, and the search's trials take a coarser mesh. The other cells' meshes are about as dense. The other methods are such single points on r²SCAN's lowest structures, scaled to their own volume of TiSi2: PBEsol (330 eV, lengths × 0.996) and RPBE (330 eV, lengths × 1.0114). Neighbours are an element's atoms up to 1.25 times as far as its nearest. A segregation energy is a form's energy less that of the guest's lowest form in the perfect crystal, so a negative one means that the boundary binds it. Whether the guest would dissolve or precipitate isn't tested.", "known_errors": "In our tests on 6 cases in conducting compounds, twice the area moved the lowest segregation energy by 0.03 eV on average (3% of the mean size, and at most 0.05 eV), and the change in the work of separation by 0.02 eV on average (2% of the mean size, and at most 0.03 eV). Harder searches on other potentials found a form over 0.05 eV lower, in the bulk or at the boundary, in 1 of 20 random cases, and on the faces in 1 of 20. The wider cells were of NiAl, RuAl and TiN, the searches were in those, ZrN and TaN, and neither had a silicide or an antisite.", "lab_check": "Too few measurements could be compared to pass or fail our segregation energies in conducting compounds. Against the only one, a loosely measured free energy in NiAl, r²SCAN bound the guest too strongly, by 438% of the measured size.", "clean_boundary": {"method": "r²SCAN", "crystal": "C54", "disorientation_deg": 68.98, "energy_J_m2": 1.369, "excess_volume_A": 0.21, "work_of_separation_J_m2": 2.84, "roomiest_hole_radius_A": 2.13, "roomiest_hole_radius_in_the_bulk_A": 1.74, "repeat_in_coincidence_cells": 1, "found_by": "A search of 7,218 trials on interatomic potentials, ranked by the learned PET-MAD, varied the grains' slide, the boundary's number of atoms and its repeat, at the crystal's composition. r²SCAN relaxed the lowest candidates, and this is the lowest of those that ended soundly, or the simplest that ties with it. Another form lies within 3% of its energy."}, "in_the_perfect_crystal": [{"form": "in place of Ti", "r²SCAN": {"site_without_the_guest": {"neighbours": "10 Si at a mean 2.67 Å and 4 Ti at a mean 3.19 Å", "Voronoi_volume_A3": 14.0}, "guest_to_neighbours_A": {"Si": [2.6, 2.6, 2.6, 2.6, 2.85, 2.85, 2.85, 2.86, 2.91, 2.91], "Ti": [3.19, 3.19, 3.2, 3.2]}, "guest_Voronoi_volume_A3": 15.3, "largest_move_of_the_host_A": 0.13, "guest_Bader_charge_e": 0.28}}], "at_the_boundary": [{"form": "in place of Ti, 1.2 Å from the plane", "such_places_per_nm2": 2.79, "r²SCAN": {"site_without_the_guest": {"neighbours": "8 Si at a mean 2.63 Å and 4 Ti at a mean 3.24 Å", "Voronoi_volume_A3": 15.1}, "guest_to_neighbours_A": {"Si": [2.5, 2.51, 2.55, 2.63, 2.67, 2.7, 2.92, 2.96], "Ti": [3.12, 3.14, 3.23, 3.3]}, "guest_Voronoi_volume_A3": 15.8, "largest_move_of_the_host_A": 0.25, "guest_Bader_charge_e": 0.14, "segregation_energy_eV": -1.73}}, {"form": "in place of Ti, 1.3 Å from the plane (the roomiest site)", "such_places_per_nm2": 2.79, "r²SCAN": {"site_without_the_guest": {"neighbours": "8 Si at a mean 2.66 Å and 5 Ti at a mean 3.24 Å", "Voronoi_volume_A3": 15.9}, "guest_to_neighbours_A": {"Si": [2.51, 2.55, 2.59, 2.63, 2.67, 2.88, 2.95, 2.99], "Ti": [3.11, 3.11, 3.16, 3.18, 3.48]}, "guest_Voronoi_volume_A3": 16.4, "largest_move_of_the_host_A": 0.24, "guest_Bader_charge_e": 0.2, "segregation_energy_eV": -1.03}}, {"form": "in place of Ti, 0.5 Å from the plane", "such_places_per_nm2": 2.79, "r²SCAN": {"site_without_the_guest": {"neighbours": "10 Si at a mean 2.72 Å and 4 Ti at a mean 3.29 Å", "Voronoi_volume_A3": 15.3}, "guest_off_that_site_A": 0.38, "guest_to_neighbours_A": {"Si": [2.57, 2.65, 2.66, 2.73, 2.75, 2.77, 2.8, 2.8, 2.89, 3.21], "Ti": [3.04, 3.49, 3.51, 3.72]}, "guest_Voronoi_volume_A3": 16.3, "largest_move_of_the_host_A": 0.25, "guest_Bader_charge_e": 0.29, "segregation_energy_eV": -0.71}}, {"form": "in place of Ti, 2.0 Å from the plane", "such_places_per_nm2": 2.79, "r²SCAN": {"site_without_the_guest": {"neighbours": "10 Si at a mean 2.67 Å and 3 Ti at a mean 3.16 Å", "Voronoi_volume_A3": 14.3}, "guest_to_neighbours_A": {"Si": [2.4, 2.58, 2.59, 2.69, 2.69, 2.73, 2.79, 2.86, 2.97], "Ti": [2.96, 3.03, 3.12]}, "guest_Voronoi_volume_A3": 14.8, "largest_move_of_the_host_A": 0.22, "guest_Bader_charge_e": 0.19, "segregation_energy_eV": -0.71}}, {"form": "in place of Ti, 3.5 Å from the plane", "such_places_per_nm2": 2.79, "r²SCAN": {"site_without_the_guest": {"neighbours": "10 Si at a mean 2.67 Å and 4 Ti at a mean 3.21 Å", "Voronoi_volume_A3": 14.0}, "guest_to_neighbours_A": {"Si": [2.47, 2.5, 2.54, 2.67, 2.68, 2.73, 2.9, 3.01, 3.08], "Ti": [2.94, 3.22, 3.3, 3.47]}, "guest_Voronoi_volume_A3": 15.1, "largest_move_of_the_host_A": 0.28, "guest_Bader_charge_e": 0.21, "segregation_energy_eV": -0.37}}, {"form": "in place of Ti, 2.9 Å from the plane (the tightest site)", "such_places_per_nm2": 2.79, "r²SCAN": {"site_without_the_guest": {"neighbours": "10 Si at a mean 2.65 Å and 4 Ti at a mean 3.19 Å", "Voronoi_volume_A3": 13.8}, "guest_off_that_site_A": 0.42, "guest_to_neighbours_A": {"Si": [2.54, 2.55, 2.59, 2.65, 2.66, 2.68, 2.82, 2.92, 3.04, 3.08], "Ti": [2.93, 3.1, 3.23, 3.58]}, "guest_Voronoi_volume_A3": 15.0, "largest_move_of_the_host_A": 0.42, "guest_Bader_charge_e": 0.27, "segregation_energy_eV": -0.24}}], "lowest_form": {"segregation_energy_eV": {"r²SCAN": -1.73, "PBEsol": -1.64, "RPBE": -1.53}, "agreement": "The methods agree on the sign. In r²SCAN, PBEsol and RPBE the boundary binds the guest. They span 0.20 eV, or 12% of the largest."}, "cohesion": {"method": "The cell is parted at a weak cut, though not the weakest, by 13 Å of vacuum, with a dipole correction, and relaxed. The change in the work of separation is the guest's energy on the faces less that in its lowest form at the boundary (Rice and Wang's measure), so a positive one strengthens it and a negative one embrittles it. This is ideal brittle parting, with no plasticity, and it matters only as far as the guest gathers there. r²SCAN relaxed 4 of the potential's forms on the faces.", "lab_check": "Too few measurements could be compared to pass or fail our changes to cohesion in conducting compounds. r²SCAN had the right sign for 0 of 2 guests that mechanical tests find to strengthen NiAl's boundaries, or for 2 of 2 with the guest left where the cut finds it. No other compound was checked.", "doubts": ["Some of these results are doubtful; see the notes after them."], "with_the_guest_in_its_lowest_form_on_or_just_under_either_face": {"form": "0.2 Å beyond the outermost plane of a face that ends in Si, with one Ti site left empty 2.4 Å away", "r²SCAN": {"site_without_the_guest": {"neighbours": "6 Si at a mean 2.63 Å and 2 Ti at a mean 3.12 Å"}, "guest_off_that_site_A": 2.42, "guest_to_neighbours_A": {"Si": [2.44, 2.51, 2.58, 2.95], "Ti": [2.67, 2.73]}, "largest_move_of_the_host_A": 0.44, "guest_Bader_charge_e": -0.04, "change_in_work_function_eV": 0.17, "segregation_energy_eV": -3.09}, "change_in_work_of_separation_eV_per_guest": {"r²SCAN": -1.36, "PBEsol": -1.47, "RPBE": -1.47}, "at_this_coverage": {"r²SCAN": {"J_m2": -0.3, "percent_of_the_clean_work": -10.7}}, "agreement": "The methods agree on the sign. In r²SCAN, PBEsol and RPBE it lowers the work of this parting, which may not be the easiest. They span 0.11 eV, or 7% of the largest."}, "with_the_guest_left_where_that_cut_finds_it": {"form": "in place of Ti, 0.9 Å beneath the outermost plane of a face that ends in Si, though open to the vacuum", "r²SCAN": {"site_without_the_guest": {"neighbours": "7 Si at a mean 2.66 Å and 3 Ti at a mean 3.19 Å"}, "guest_to_neighbours_A": {"Si": [2.46, 2.56, 2.62, 2.62, 2.77, 2.81], "Ti": [3.13, 3.22, 3.31]}, "largest_move_of_the_host_A": 0.18, "guest_Bader_charge_e": 0.21, "change_in_work_function_eV": -0.05, "segregation_energy_eV": -2.28}, "change_in_work_of_separation_eV_per_guest": {"r²SCAN": -0.55, "PBEsol": -0.63, "RPBE": -0.61}, "at_this_coverage": {"r²SCAN": {"J_m2": -0.12, "percent_of_the_clean_work": -4.3}}, "agreement": "The methods agree on the sign. In r²SCAN, PBEsol and RPBE it lowers the work of this parting, which isn't the easiest. They span 0.08 eV, or 13% of the largest."}, "notes_on_the_results": {"doubts": ["So its faces are metastable, and the value of a guest that disturbs them is unsure by up to about 0.5 eV."]}}, "structure": {"about": "The lowest form at the boundary, relaxed in r²SCAN, in Å, from the guest outwards. The boundary is normal to z.", "cell": [[9.515, 0.0, 0.0], [3.6, 7.522, 0.0], [0.0, 0.0, 28.52]], "atoms": "Zn 0.00 0.00 0.00; Si 1.21 -0.49 2.14; Si 0.15 0.25 -2.49; Si 0.04 -2.10 -1.44; Si -2.19 1.16 0.88; Si 0.10 2.54 -0.83; Si -2.42 -1.03 -0.61; Si 2.68 -1.07 -0.41; Si 2.56 1.21 0.88; Ti 1.18 -2.76 0.84; Ti -2.33 1.39 -1.58; Ti 2.45 1.37 -1.60; Ti -1.12 -1.48 2.72; Si 0.04 2.59 2.49; Si 2.38 -0.82 -3.09; Si -2.34 -0.82 -3.16; Si 0.05 0.29 4.10; Si -3.47 -0.60 2.14; Si -2.10 3.58 -0.28; Ti -2.31 1.40 3.33; Ti 2.48 1.40 3.32; Si 2.52 3.60 -0.28; Ti 0.03 -1.98 -3.94; Si 1.21 2.12 -3.75; Si -1.07 3.17 -2.98; Ti -2.36 -3.17 -2.24; Ti 2.42 -3.18 -2.19; Si 1.23 -2.72 3.47; Ti -3.48 -2.86 0.83; Ti 3.59 -1.43 2.59; Ti -1.14 0.95 -4.53; Si 2.38 3.64 1.98; Si -2.43 3.64 1.97; Ti 4.84 0.23 0.12; Si -4.73 -1.99 -1.36; Si 4.84 0.30 -2.41; Si 1.27 -0.21 -5.30; Si 2.40 -0.91 4.82; Si -2.35 -0.90 4.87; Si 4.82 2.58 -0.77; Si -3.55 2.10 -3.74; Si -3.50 -2.71 3.50; Si 3.68 3.16 -2.98; Ti 0.05 2.63 5.07; Ti 3.61 0.94 -4.53; Si 4.79 2.51 2.29; Ti 0.06 -2.00 5.64; Si -2.31 -3.11 -4.77; Si 2.44 -3.11 -4.74; Si -2.35 3.75 4.36; Si 2.39 3.75 4.37; Si -1.19 -1.29 -6.08; Si 4.81 0.24 4.10; Si -3.51 -0.20 -5.31; Si -2.29 1.44 5.86; Ti -4.72 -1.97 -3.93; Si 2.47 1.43 5.85; Si -1.18 3.31 -5.50; Si 0.01 0.34 6.62; Ti 1.23 2.16 -6.30; Si 3.56 -1.30 -6.07; Si -1.13 1.02 -7.08; Si 3.58 3.30 -5.50; Ti 1.21 -2.46 -6.86; Ti 4.81 2.62 5.01; Ti -3.53 2.16 -6.28; Si -2.33 -3.16 6.48; Si 2.41 -3.17 6.47; Ti -4.71 -2.01 5.66; Ti -2.34 -0.80 7.40; Ti 2.41 -0.81 7.38; Si 1.19 -0.09 -7.79; Si -1.17 3.25 7.21; Si 3.63 1.01 -7.08; Ti -3.55 -2.46 -6.87; Si 4.77 0.34 6.61; Ti 1.24 2.10 7.98; Si 0.06 -1.97 8.19; Si -1.16 -3.60 -7.65; Si -3.56 -0.09 -7.80; Si 3.60 3.24 7.19; Ti -1.20 -1.25 -8.61; Si -0.01 2.84 -8.42; Si -1.11 0.95 8.78; Ti -3.52 2.10 7.99; Ti 3.56 -1.25 -8.61; Si 3.65 0.94 8.77; Si 1.20 -0.17 9.52; Si -4.70 -1.96 8.20; Ti -2.35 1.65 -9.25; Ti 2.40 1.65 -9.24; Si 1.19 -2.33 -9.41; Si 2.37 -3.07 8.97; Si -2.38 -3.07 8.97; Si 0.06 0.52 -9.90; Si 4.75 2.83 -8.42; Si -3.56 -0.17 9.53; Si -5.91 -3.60 -7.65; Si -3.57 -2.33 -9.41; Ti -1.13 3.30 9.74; Ti -1.16 -1.31 10.35; Si 1.28 2.13 10.52; Si -1.22 -3.51 -10.16; Ti 3.63 3.29 9.73; Si 4.81 0.52 -9.90; Ti 3.60 -1.31 10.35; Si 2.37 -0.53 -10.78; Si -2.39 -0.53 -10.78; Si -3.48 2.14 10.53; Ti -0.05 2.89 -10.96; Si -1.18 1.05 11.29; Si 1.24 -2.48 11.15; Ti -0.01 -1.78 -11.59; Si 3.58 1.05 11.29; Si -3.51 -2.48 11.16; Ti 1.25 -0.14 12.06; Ti 4.70 2.89 -10.96; Si -2.33 1.72 -11.93; Si 2.43 1.72 -11.93; Si -5.97 -3.51 -10.16; Si 0.10 0.64 -12.30; Si -1.20 -3.59 11.87; Ti -3.51 -0.14 12.06; Si 2.35 -2.68 -12.12; Si -2.41 -2.68 -12.12; Ti -4.76 -1.78 -11.59; Ti 0.05 2.83 12.67; Si -1.13 -1.33 12.91; Si 4.86 0.64 -12.30; Si 3.63 -1.33 12.92; Ti -2.34 -0.48 -13.42; Ti 2.41 -0.48 -13.42; Si 0.05 3.04 -13.42; Si -5.96 -3.59 11.87; Si -2.35 1.66 13.46; Si 2.41 1.66 13.46; Ti 4.81 2.83 12.67; Si -0.10 0.59 13.96; Si 1.11 -2.29 13.82; Si -3.65 -2.29 13.82; Si 4.80 3.04 -13.42; Ti -1.14 -3.53 -14.12; Si 4.66 0.59 13.96; Ti -5.90 -3.53 -14.12"}, "run_times": ["relaxations with the learned potential PET-MAD, which propose the guest's sites, 3 runs (96 to 144 atoms): 70 to 309 s each on 16 vCPUs (AMD EPYC).", "r²SCAN relaxation, 15 runs (96 to 144 atoms): 70 to 445 s each on 8 vCPUs (AMD EPYC, AMD EPYC 9755).", "r²SCAN single point, with a search for lower electronic states, in the DFT code, 2 runs (96 atoms): 284 to 332 s each on 8 vCPUs (AMD EPYC).", "PBEsol stresses of the perfect crystal, for its lattice, in the DFT code (6 atoms): 76 s on 16 vCPUs (AMD EPYC).", "PBEsol single point, with a search for lower electronic states, in the DFT code, 2 runs (96 atoms): 169 to 220 s each on 8 vCPUs (AMD EPYC).", "RPBE stresses of the perfect crystal, for its lattice, in the DFT code (6 atoms): 59 s on 16 vCPUs (AMD EPYC).", "RPBE single point, with a search for lower electronic states, in the DFT code, 2 runs (96 atoms): 164 to 188 s each on 8 vCPUs (Intel Xeon).", "r²SCAN single point, with a search for lower electronic states, in the DFT code (144 atoms): 31 s on one H200.", "r²SCAN single point, with a search for lower electronic states, in the DFT code, 7 runs (144 atoms): 345 to 645 s each on 16 vCPUs (AMD EPYC, AMD EPYC 9755, Intel Xeon).", "PBEsol single point, with a search for lower electronic states, in the DFT code, 3 runs (144 atoms): 19 to 24 s each on one H100.", "PBEsol single point, with a search for lower electronic states, in the DFT code (144 atoms): 20 s on one H200.", "RPBE single point, with a search for lower electronic states, in the DFT code, 2 runs (144 atoms): 25 to 30 s each on one H100.", "RPBE single point, with a search for lower electronic states, in the DFT code, 2 runs (144 atoms): 18 to 22 s each on one H200.", "r²SCAN single point, with a search for lower electronic states, in the DFT code, 2 runs (144 atoms): 41 to 60 s each on one H100.", "r²SCAN relaxation, 2 runs (144 atoms): 12 to 22 s each on one H100.", "PBEsol single point, with a search for lower electronic states, in the DFT code (144 atoms): 308 s on 16 vCPUs (AMD EPYC).", "RPBE single point, with a search for lower electronic states, in the DFT code (144 atoms): 323 s on 16 vCPUs (AMD EPYC)."]}